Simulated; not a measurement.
{"formula": "Ba2YGaTe5", "space_group": "Cmc2_1", "property": "relaxed structure and ground state", "method": {"name": "BEEF-vdW", "program": "VASP 6.6.1", "in_general": "The crystal is relaxed with density functional theory in VASP, a plane-wave PAW code, using BEEF-vdW, a nonlocal van der Waals functional that was trained on molecules, solids and surfaces, with spin. DFT starts from a learned potential's guess (PET-MAD or PET-OMat) where that lies near the starting structure, and from the starting structure too where the guess goes far. A few collinear magnetic orders are tried wherever a moment survives, and the relaxation keeps the starting symmetry unless such an order lowers it. All this is at 0 K, for perfectly ordered crystals, without zero-point energy, spin–orbit coupling or a Hubbard U. VASP gives the energies, forces and stresses, and our own optimiser moves the atoms and the cell, with the stress corrected for the finite cutoff.", "caveats": ["Spin–orbit coupling, which is left out, may narrow or close this gap. In our tests on 257 tellurides, pooled over methods from PBE and r²SCAN to hybrids and G₀W₀, it took 0.2 eV off the gap in the median, and up to 0.6."]}, "values": {"volume_Å3_per_atom": 37.32, "density_g_per_cm3": 5.3, "formation_energy_eV_per_atom": -1.348, "band_gap_eV": 0.48, "least_direct_gap_eV": 0.48, "magnetic_order": "none"}, "structure": {"cell": {"a": 4.534, "b": 20.666, "c": 14.338}, "sites": [["Ba", "4a", 0, 0.122, 0], ["Ba", "4a", 0, 0.1259, 0.3629], ["Y", "4a", 0, 0.2062, 0.6617], ["Ga", "4a", 0, 0.439, 0.2573], ["Te", "4a", 0, 0.0479, 0.6477], ["Te", "4a", 0, 0.2954, 0.0173], ["Te", "4a", 0, 0.3122, 0.3148], ["Te", "4a", 0, 0.3516, 0.68], ["Te", "4a", 0, 0.4998, 0.9179]], "relaxed_in": "BEEF-vdW", "starting_structure": "a measured one from the Crystallography Open Database", "before_relaxation": {"space_group": "Cmc2_1", "cell": {"a": 4.441, "b": 20.035, "c": 14.053}, "sites": [["Ba", "4a", 0, 0.1209, 0], ["Ba", "4a", 0, 0.1275, 0.3618], ["Y", "4a", 0, 0.2049, 0.6622], ["Ga", "4a", 0, 0.4413, 0.2583], ["Te", "4a", 0, 0.0449, 0.6501], ["Te", "4a", 0, 0.296, 0.0171], ["Te", "4a", 0, 0.3128, 0.3164], ["Te", "4a", 0, 0.3527, 0.6797], ["Te", "4a", 0, 0.4982, 0.919]]}}, "measured": ["Measured at 153 K: a = 4.441 Å, b = 20.035 Å and c = 14.053 Å (Yin et al., Inorganic Chemistry, 2012; COD 4330899). The relaxed volume is 7.5% larger. In the measured cell, the relaxed fractional coordinates put every atom within 0.07 Å of its measured place."], "notes_on_the_results": {"notes": ["Relaxed Ba₂YGaTe₅: space group Cmc2_1, 18 atoms in the primitive cell, 37.32 Å³ per atom, 5.30 g/cm³", "Neighbours: Ba1 has 8 Te at 3.48 to 4.10 Å. Ba2 has 8 Te (7 at 3.50 to 3.91 and 1 at 4.39 Å) [1 more Te at 4.73 Å]. Y has 6 Te at 3.02 to 3.28 Å [YTe₆ octahedron, angles 86 to 95°]. Ga has 4 Te (1 at 2.63, 1 at 2.75 and 2 at 2.77 Å) [GaTe₄ tetrahedron, angles 101 to 117°]. Te1 has 2 Ga at 2.77 Å (110° apart), 1 Y at 3.28 Å and 2 Ba at 4.10 and 4.39 Å. Te2 has 2 Y at 3.07 Å (95° apart) and 3 Ba (2 at 3.56 and 1 at 3.59 Å). Te3 has 1 Ga at 2.75 Å, 2 Y at 3.18 Å and 3 Ba (2 at 3.75 and 1 at 3.91 Å). Te4 has 1 Y at 3.02 Å and 4 Ba (2 at 3.48 and 2 at 3.50 Å). Te5 has 1 Ga at 2.63 Å and 4 Ba (2 at 3.54 and 2 at 3.59 Å).", "Formation energy: −1.348 eV per atom, from bcc Ba (space group Im-3m), hcp Y (space group P6_3/mmc), α-Ga (space group Cmce) and trigonal Te (space group P3_121).", "Magnetism: no moments survive from a start with parallel spins.", "Band gap (BEEF-vdW): 0.48 eV, direct, at Γ. Spin–orbit coupling, which is left out, may narrow or close this gap. In our tests on 257 tellurides, pooled over methods from PBE and r²SCAN to hybrids and G₀W₀, it took 0.2 eV off the gap in the median, and up to 0.6."]}, "run_times": {"this_calculation": ["VASP, BEEF-vdW single point, 2 runs (18 atoms): 77 s (10 k-points, spin-polarised, light settings) and 6.0 min (80 k-points) on 32 vCPUs.", "The learned potential PET-OMat, finite-difference Hessian to precondition DFT's relaxation, 2 runs (18 atoms): 9 to 10 s each on 4 vCPUs (Intel Xeon).", "VASP, BEEF-vdW relaxation, 2 runs (18 atoms): 16 min (40 k-points, 4 steps) and 20 min (20 k-points, 10 steps) on 32 vCPUs (AMD EPYC).", "VASP, BEEF-vdW single point with band energies (18 atoms, 40 k-points, bands at 82 k-points): 7.3 min on 32 vCPUs (Intel Xeon).", "Together these used 27 vCPU-hours."]}}